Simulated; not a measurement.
{"formula": "Na2TlAg3Cl6", "space_group": "C2/m", "property": "electric field gradients and quadrupole couplings", "method": {"name": "r²SCAN+rVV10", "program": "dft", "known_error": "In our tests on 74 crystals, 83 quadrupole couplings of various elements lay typically 10% from the measured ones, and within 25% four times in five, though small ones can be far off."}, "notes": ["The gradients are for atoms at rest. Vzz is the tensor's principal value of largest size. A coupling is the size of eQVzz/h, for the isotope's tabulated quadrupole moment Q (Stone, IAEA, INDC(NDS)-0833, 2021). A site's number counts its element's sites in the structure's order.", "Spin–orbit coupling is left out, which can move the gradients at and beside Tl. In our tests it moved some heavy elements' by next to nothing, and Bi's in Bi₂Se₃ by over half.", "We haven't compared a gradient at Tl with measurement, so the known error doesn't cover it.", "The remaining notes are on the crystal's structure and ground state.", "r²SCAN+rVV10 puts Cu's and Ag's filled d levels too high, so such a compound's gap is typically 1 to 2 eV too narrow, and can close."], "caution": "Some of these results are doubtful; see the notes after them.", "structure": {"cell": {"a": 17.184, "b": 4.016, "c": 8.124, "beta": 101.51}, "sites": [["Na", "4i", 0.3303, 0, 0.6593], ["Tl", "2a", 0, 0, 0], ["Ag", "2c", 0, 0, 0.5], ["Ag", "4i", 0.3378, 0, 0.169], ["Cl", "4i", 0.1663, 0, 0.5824], ["Cl", "4i", 0.1802, 0, 0.0954], ["Cl", "4i", 0.4974, 0, 0.2802]], "relaxed_in": "r²SCAN+rVV10", "starting_structure": "a calculated one from the Alexandria database"}, "values": {"sites": {"Na": {"Vzz_1e21_V_per_m2": 0.122, "asymmetry": 0.77, "isotope": "23Na", "quadrupole_coupling_size_MHz": 0.308, "highest_NQR_line_MHz": 0.169}, "Tl": {"Vzz_1e21_V_per_m2": 3.58, "asymmetry": 0.53}, "Ag1": {"Vzz_1e21_V_per_m2": -2.45, "asymmetry": 0.89}, "Ag2": {"Vzz_1e21_V_per_m2": -4.34, "asymmetry": 0.03}, "Cl1": {"Vzz_1e21_V_per_m2": 0.55, "asymmetry": 0.05, "Vzz_axis": "at 74° to its shortest bond (to Na)", "isotope": "35Cl", "quadrupole_coupling_size_MHz": 1.09, "highest_NQR_line_MHz": 0.546}, "Cl2": {"Vzz_1e21_V_per_m2": 2.65, "asymmetry": 0.09, "Vzz_axis": "at 17° to its shortest bond (to Ag)", "isotope": "35Cl", "quadrupole_coupling_size_MHz": 5.23, "highest_NQR_line_MHz": 2.62}, "Cl3": {"Vzz_1e21_V_per_m2": -1.72, "asymmetry": 0.78, "Vzz_axis": "at 54° to its shortest bond (to Ag)", "isotope": "35Cl", "quadrupole_coupling_size_MHz": 3.39, "highest_NQR_line_MHz": 1.86}}}, "ground_state": {"method": "r²SCAN+rVV10", "program": "dft", "energy_above_hull_meV_per_atom": 41, "magnetic_order": "none"}, "notes_on_the_results": {"notes": ["By Löwdin's projections, Cl1's p orbital along the axis of Vzz holds 1.90 electrons, and the two across it 1.90 each on average; Cl2's p orbital along the axis of Vzz holds 1.82 electrons, and the two across it 1.90 each on average; Cl3's p orbital along the axis of Vzz holds 1.85 electrons, and the two across it 1.85 each on average. These counts move charge from anions to cations, so they compare only between sites with like neighbours, and to about 0.03 electron. In our tests an imbalance of under 0.2 electron followed the gradient poorly.", "Where the asymmetry is near 1, Vzz's sign and axis say little."]}, "run_times": {"this_property": ["r²SCAN+rVV10 single point with electric field gradients (12 atoms, 162 k-points): 8 s on 16 vCPUs (Intel Xeon).", "r²SCAN+rVV10 single point (12 atoms, 162 k-points): 13 s on 16 vCPUs (Intel Xeon).", "Together these used 5.6 vCPU-minutes."]}}